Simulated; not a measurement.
{"series": "Al(C2H5)I*, on the clean faces of conductors", "what_changes": "the face", "about": "These values are gathered from the members' own records, and the series may have further members that aren't given here. A pair of members is compared in the methods that have both. The methods disagree on it if two put it in opposite orders, each by more than any stated margin, and it's otherwise too close to tell if one is within that margin. Signs are counted likewise. A percentage is null where the mean size is within the margin. Agreement between methods doesn't show that they're right.", "quantities": [{"quantity": "the energy of Al(solid) + 2 CH4(g) + HI(g) → Al(C2H5)I* + 2 H2(g), in eV", "methods_and_checks": ["Plane-wave PAW DFT. rev-vdW-DF2 made the structures and vibrations, from starts that learned potentials proposed, and r²SCAN+rVV10, optB88-vdW and RPBE are single points on those structures. optB88-vdW is close kin to rev-vdW-DF2, so their agreement shows little, and RPBE has no dispersion, so it binds large fragments too weakly. A star marks what is adsorbed. Each fragment is alone in its cell on a clean face, where a film that grows is crowded and rough. Energies are electronic, with no zero-point energy unless they say so. Against 9 binding energies of H, O and small molecules on Ru, Rh and Ir, derived from measurements, the mean absolute error was 0.33 eV (29% of the mean size) in rev-vdW-DF2, 0.49 (43%) in r²SCAN+rVV10, 0.33 (29%) in optB88-vdW and 0.29 (25%) in RPBE. In rev-vdW-DF2, all of them were too strong. RPBE's error is mostly that of NH₃ and two alkanes, which it binds too weakly or not at all. In rev-vdW-DF2, 7 differences between them of over 0.2 eV (0.61 on average) were 25% off, and 100% had the right sign. So rev-vdW-DF2 missed our pass mark (0.2 eV and 25%, with differences under 50% off and 85% right in sign). Trends between faces are barely tested. No measured case had a halogen, a precursor or a large ligand, or was on Mo or a compound. In all 26 whole reactions that were checked against tabulated enthalpies (of metal halides, carbonyls and RuO₄), all four methods put the way from the gaseous precursor to the film too far uphill, by a mean 1.6 to 1.9 eV a molecule (47% to 57% of the mean size). Their spread doesn't show this error, and how it's shared among the steps is unknown."], "members": [{"member": "Al₃Ta(110)", "rev-vdW-DF2": -0.75, "r²SCAN+rVV10": -0.7, "optB88-vdW": -0.9, "RPBE": 0.14}, {"member": "Al₃Ti(110)", "rev-vdW-DF2": -0.99, "r²SCAN+rVV10": -0.94, "optB88-vdW": -1.13, "RPBE": -0.13}, {"member": "D0₂₃-ZrAl₃(110)", "note": "In DFT 1 of its 5 starts didn't stay whole, and the lowest of those became Al(C2H5)* + I*, so this minimum may be a high and short-lived one, whose energy is no guide to how strongly the face binds it.", "rev-vdW-DF2": -1.0, "r²SCAN+rVV10": -0.93, "optB88-vdW": -1.13, "RPBE": -0.16}, {"member": "γ-TiAl(110)", "note": "In DFT 1 of its 5 starts didn't stay whole, and the lowest of those became Al(C2H5)* + I*, so this minimum may be a high and short-lived one, whose energy is no guide to how strongly the face binds it.", "rev-vdW-DF2": -1.05, "r²SCAN+rVV10": -1.04, "optB88-vdW": -1.21, "RPBE": -0.22}, {"member": "η₂-CuAl(001)", "rev-vdW-DF2": -0.86, "r²SCAN+rVV10": -0.71, "optB88-vdW": -1.11, "RPBE": 0.04}, {"member": "θ-CuAl₂(001)", "rev-vdW-DF2": -0.75, "r²SCAN+rVV10": -0.63, "optB88-vdW": -1.02, "RPBE": 0.03}, {"member": "θ-CuAl₂(101)", "rev-vdW-DF2": -0.71, "r²SCAN+rVV10": -0.74, "optB88-vdW": -0.9, "RPBE": 0.16}], "agreement": {"margin": 0.05, "all methods but RPBE": {"on_each_member's_sign": {"agree": 7, "disagree": 0}, "on_each_pair's_order": {"agree": 12, "disagree": 2, "too_close_to_tell": 7}}, "all methods": {"on_each_member's_sign": {"agree": 3, "disagree": 2, "too_close_to_tell": 2}, "on_each_pair's_order": {"agree": 11, "disagree": 2, "too_close_to_tell": 8}}, "r²SCAN+rVV10 against rev-vdW-DF2": {"on_each_member's_sign": {"agree": 7, "disagree": 0}, "on_each_pair's_order": {"agree": 14, "disagree": 0, "too_close_to_tell": 7}, "mean_difference": 0.06, "mean_absolute_difference_as_percent_of_the_mean_size": 7.9, "mean_absolute_difference_in_changes_between_members_as_percent_of_their_mean_size": 44.3}, "optB88-vdW against rev-vdW-DF2": {"on_each_member's_sign": {"agree": 7, "disagree": 0}, "on_each_pair's_order": {"agree": 14, "disagree": 0, "too_close_to_tell": 7}, "mean_difference": -0.184, "mean_absolute_difference_as_percent_of_the_mean_size": 21.1, "mean_absolute_difference_in_changes_between_members_as_percent_of_their_mean_size": 38.6}, "RPBE against rev-vdW-DF2": {"on_each_member's_sign": {"agree": 3, "disagree": 2, "too_close_to_tell": 2}, "on_each_pair's_order": {"agree": 15, "disagree": 0, "too_close_to_tell": 6}, "mean_difference": 0.853, "mean_absolute_difference_as_percent_of_the_mean_size": 97.7, "mean_absolute_difference_in_changes_between_members_as_percent_of_their_mean_size": 29.0}}}]}